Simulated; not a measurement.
{"formula": "TbErAg2Se4", "space_group": "Cmm2", "property": "point defect", "of": {"defect": "Mn on Er's site"}, "method": {"name": "r²SCAN supercell at one k-point, searched from several starting structures in PBEsol, corrected for its size, and set against HSE06's band edges", "program": "VASP 6.6.1, with our DFT code for the band edges and the permittivity, and pydefect 0.10.1 for the correction", "known_error": "Twenty-nine levels of Ti to Cu, nearly all in tetrahedral semiconductors, were 0.2 eV from measured ones on average, but both in gaps of over 3.5 eV were 0.8 too high; formation energies were 0.5 eV off for Schottky and Frenkel pairs, nearly all in halides, and a like calculation of neutral oxygen vacancies was 0.8 eV off."}, "notes": ["Charges from +4 to −2 were calculated, in a supercell of 48 atoms whose images lie 9.6 Å apart. There, at one mean-value k-point, away from Γ, VASP relaxed 41 defect structures with PBEsol, and then, with r²SCAN, the best at each charge that the defect held. A relaxation stops, often at its first step in the second functional, once it is predicted to gain under 4 meV more in the first or 8 meV in the second, and that gain is counted. One that runs out of steps may have up to 50 meV left. The size correction (after Kumagai and Oba) uses a static permittivity of 17.3 to 17.9 by axis.", "Only the nearest neighbours are listed, so longer bonds may be left out.", "The remaining notes are on the crystal's structure and ground state.", "Tb and Er are calculated as trivalent, with their 4f electrons held in the core, so those moments and levels are left out. Their PAW files are pslibrary's, regenerated with an added f projector that was set by agreement with VASP.", "r²SCAN puts Cu's and Ag's filled d levels too high, so such a compound's gap is typically 0.6 to 1.1 eV too narrow, and can close."], "caution": "Some of these results are doubtful; see the notes after them.", "structure": {"cell": {"a": 9.553, "b": 9.552, "c": 4.262}, "sites": [["Ag", "4c", 0.25, 0.25, 0], ["Tb", "2a", 0, 0, 0.2108], ["Er", "2b", 0, 0.5, 0.7845], ["Se", "4d", 0.204, 0, 0.7191], ["Se", "4e", 0, 0.3005, 0.2757]], "relaxed_in": "r²SCAN", "starting_structure": "a calculated one from the Open Quantum Materials Database"}, "values": {"host_band_gap_eV": 1.82, "stable_charges": [0, -1], "further_charges_may_be_stable": true, "transition_levels": [{"charges": "0/-1", "above_valence_band_eV": null, "below_conduction_band_eV": null}], "formation_energy_with_fermi_level_at_valence_band_top_eV": {"0": null, "-1": 0.9}, "formation_energy_with_fermi_level_in_mid_gap_eV": -0.01, "growth_for_these_energies": {"favours_the_defect": "most", "chemical_potentials_from_elements_at_0_K_eV": {"Mn": -1.74, "Er": -5.29}, "in_equilibrium_with": ["solid TbAgSe₂ (structure by analogy)", "solid Ag₂Se from the Materials Project", "solid MnSe from the Materials Project", "solid MnSe₂ (structure by analogy)"]}, "unpaired_electrons_outside_4f_shells": {"-1": 5}}, "ground_state": {"method": "r²SCAN", "program": "our DFT code", "energy_above_hull_meV_per_atom": 0, "magnetic_order_without_4f_moments": "none"}, "notes_on_the_results": {"notes": ["Aligned by the mean electrostatic potential, HSE06's valence-band top lies 0.30 eV below r²SCAN's, and its conduction-band bottom 0.17 eV above r²SCAN's, whose gap is 1.35 eV with the supercell's settings. The 4f electrons of Tb and Er are held in the core, so any band edge, level or trapping that they would bring is left out. Unless it is said below, a deep level stays put while those edges move, so its depth changes by that edge's shift.", "The level (0/−1) isn't given: a further hole may well be held like the one before it, but this method can't show how deeply. It isn't known whether the defect can turn positive.", "At a charge of −1, with five unpaired electrons and 96% of the atoms' spin on one Mn, it has 6 Se at 2.78 to 2.85 Å, where Er had 6 Se at 2.83 to 2.89 Å.", "Where Mn has a partly filled d or f shell, its levels are less sure, since r²SCAN misplaces such a shell. At a charge of +2 a state with four unpaired electrons lay lowest in PBEsol, but had some of its charge in a band. So the one that was kept, with two unpaired electrons, may be an excited state, and that charge more stable than it seems.", "These further numbers aren't settled. By r²SCAN's own states, at +4, +3, +2, +1, 0, −1 and −2, (0/−1) lies 0.13 eV inside the valence band. A carrier in a wide orbital is counted from its band edge there, and moves with it from r²SCAN to HSE06. The energy of so spread a hole depends on the cell. At its one k-point, the perfect crystal's highest filled level lies 0.31 eV below the valence-band top.", "These numbers aren't settled, and are only for information. With the Fermi level at the valence-band top, the formation energy came out at 0.88 eV or less at a charge of 0. A bound isn't a run's energy, but that of the next charge with a weakly bound carrier added.", "With the Fermi level at the valence-band top, the formation energy is 2.52 eV at a charge of +3, 1.97 eV at +2, 1.37 eV at +1 and 6.21 eV at −2. By these runs those charges are never stable, and in a larger cell the defect may not keep them.", "Elemental Mn is taken as antiferromagnetic, body-centred cubic δ-Mn. That came out below α-Mn, the real form at room temperature, in the collinear magnetic orders that we calculated. With the Fermi level less than 0.92 eV below the conduction-band bottom its energy is below zero, so it would form until it had pushed the Fermi level back."]}, "run_times": {"this_property": ["Our DFT code, r²SCAN single point (8 atoms, 48 k-points): 22 s on 4 vCPUs (Intel Xeon).", "Our DFT code, HSE06 single point with band energies (8 atoms, 105 k-points, bands at 3 k-points): 94 s on 16 vCPUs (AMD EPYC).", "Our DFT code, r²SCAN single point with band energies (8 atoms, 108 k-points, bands at 4 k-points): 29 s on 4 vCPUs (Intel Xeon).", "Our DFT code, r²SCAN DFPT Γ-point phonons, permittivity and Born charges with their ground state (8 atoms, 128 k-points, 1,024-point k-mesh for the field's response in a reduced basis): 8.3 min on 16 vCPUs (Intel Xeon).", "pydefect, finite-size charge corrections, 43 runs: 2 to 4 s each on 4 vCPUs, summing to 1.8 min.", "Its runs, timed or not, include those on the perfect crystal, and any on an element, but not those behind its hull of competing phases."]}}